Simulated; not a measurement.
{"formula": "YMg2Al", "space_group": "F-43m", "property": "relaxed structure and formation energy", "method": {"name": "r²SCAN", "program": "dft", "known_error": "On alloys and other crystals with few anions or none in our tests, it missed measured formation enthalpies by 0.05 eV per atom and volumes by 1.5% on average. Its competing phases and elements may have used any of our builds. Put on one zero, their energies agreed within 0.13 meV per atom in nine of ten, but about one magnetic run in fifty ended in another state."}, "notes": ["A learned potential took the relaxation's first steps, and DFT finished it. No distortion of lower symmetry was looked for, except any that an order of spins or orbitals brings, so the crystal may be unstable against one.", "The hull is built from a list of measured and predicted phases of these elements, in the same method. Most of those were relaxed by a learned potential and then loosely by DFT, which in a few left the potential's cell as it was.", "In our tests the cohesive energies of 22 transition metals missed by 0.4 eV per atom on average, and a compound carries its elements' errors in proportion.", "The states at the Fermi level are averaged over about 0.1 eV.", "A label such as Mg1 counts that element's sites, in the structure's order.", "The formation energy is relative to hcp Y (ferromagnetic in r²SCAN, unlike the real metal; the moments lower that metal by about 40 meV per Y atom), hcp Mg and fcc Al."], "structure": {"cell": {"a": 7.091}, "sites": [["Y", "4a", 0, 0, 0], ["Mg", "4b", 0.5, 0.5, 0.5], ["Mg", "4c", 0.25, 0.25, 0.25], ["Al", "4d", 0.75, 0.75, 0.75]], "relaxed_in": "r²SCAN", "before_relaxation": {"source": "a calculated one from the Open Quantum Materials Database", "space_group": "F-43m", "cell": {"a": 7.099}, "sites": [["Y", "4a", 0, 0, 0], ["Mg", "4b", 0.5, 0.5, 0.5], ["Mg", "4c", 0.25, 0.25, 0.25], ["Al", "4d", 0.75, 0.75, 0.75]]}}, "values": {"formation_energy_eV_per_atom": -0.182, "energy_above_hull_meV_per_atom": 92, "cohesive_energy_eV_per_atom": 2.96, "band_gap_eV": 0.0, "states_at_fermi_level_per_eV_per_atom": 0.25, "unenhanced_sommerfeld_coefficient_mJ_per_K2_per_mol_of_atoms": 0.59, "density_g_per_cm3": 3.06, "volume_Å3_per_atom": 22.28, "magnetic_order": "none", "dimensions_of_bonding": 3, "is_polar": false, "nearest_neighbours_Å": {"Mg–Mg": 3.07, "Y–Al": 3.07}, "neighbours": {"Y": "4 Al at 3.07 Å and 10 Mg (4 at 3.07 and 6 at 3.55 Å)", "Mg1": "4 Mg at 3.07 Å, 4 Al at 3.07 Å and 6 Y at 3.55 Å", "Mg2": "4 Mg at 3.07 Å and 4 Y at 3.07 Å", "Al": "4 Y at 3.07 Å and 4 Mg at 3.07 Å"}, "lowest_mixture_of_other_formulas": [{"formula": "YMgAl", "space_group": "P-62m", "share_of_atoms": 0.75, "formation_energy_eV_per_atom": -0.364, "structure_is_from": "the Materials Project"}, {"formula": "Mg", "share_of_atoms": 0.25}], "energy_above_that_mixture_meV_per_atom": 92}, "notes_on_the_results": {"notes": ["Another structure of this formula, one from Alexandria in space group Pmmm, lies 41 meV per atom below the crystal. That structure has a formation energy of −0.223 eV per atom and 22.9 Å³ per atom, and is listed with 4 atoms in its primitive cell. On its own mesh of k-points, that structure's gap is zero in r²SCAN.", "No lower state came from starting with parallel or opposed spins.", "Its electrons could fill whole bands, but these overlap the next by at least 0.86 eV."]}, "run_times": {"relaxation_and_ground_state": ["The learned potential PET-MAD, first guess at the structure, which DFT may not use (4 atoms): 6 s on 4 vCPUs (AMD EPYC).", "r²SCAN single point, 8 runs: from 5 s (4 atoms, 7×7×7 k-mesh, light settings) to 21 s (8 atoms, 256 k-points, spin-polarised, light settings) on 4 vCPUs (Intel Xeon), summing to 82 s.", "r²SCAN relaxation, 2 runs (4 atoms, 4 steps): 9 s (432 k-points) and 19 s (13×13×13 k-mesh) on 4 vCPUs (Intel Xeon).", "r²SCAN single point with band energies (4 atoms, 8×8×8 k-mesh, bands at 96 k-points): 9 s on 4 vCPUs (Intel Xeon).", "Together these used 8.3 vCPU-minutes."]}}